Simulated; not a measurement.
{"material": "amorphous SiO₂/largely crystalline HfO₂ with an oxide layer of 75% Ag and 25% Mo", "family": "dipole layers between amorphous silica and largely crystalline hafnia", "design": {"dopant": "Mo", "codopant": "Ag", "share": 75}, "added_cations_1e14_per_cm2": {"Ag": 5.44, "Mo": 1.81}, "method": "Learned potentials made this structure. NEP89 quenched the two films, and PET-MAD relaxed them, and then, with every mass set to 25 u, melted the middle of the stack at 5000 K, held it at 3200 K for 4.5 ps, cooled it to 1400 K in 9 ps and then to 100 K, and relaxed it. r²SCAN at 500 eV (PAW, Γ point, dipole correction) then relaxed it for up to 12 steps, towards 0.12 eV/Å. Atoms tagged 0 stayed where the potentials put them, and those tagged 2 moved as one body. The undoped stacks' and crystalline oxides' values were calculated beforehand in the DFT code, with the same PAW files. A threshold shift is the vacuum step of a blank, which is the same stack with a layer of HfO₂, less this stack's.", "check_against_measurements": "This method missed its check: for six elements, differences between mean shifts were 0.32 V off, where 0.25 was allowed and predicting no change gives 0.44. That supports a large change's direction, and not its size. The other quantities are unchecked. No measured shift was compared for Ag. No measured shift was compared for Mo.", "limits": "There is no silicon channel, gate metal or fixed charge, and the layer was put at the interface by hand. The potentials have no explicit long-range electrostatics. PET-MAD's energies favour large dipoles more than r²SCAN's do, so it probably exaggerates differences between layers. The slab's free faces can set its gap. The melt's height is fixed by an assumed volume for each oxide, which the added thickness mostly repeats.", "note": "This is one small glass. Its step scatters from glass to glass by 0.6 to 1.2 V, depending on the layer, so only the mean of many is a prediction. A state's shares are as the DFT code divides it among the atoms, and another division would give other shares.", "zero_of_the_shifts": "The blank only adds HfO₂ to HfO₂, which should shift nothing, yet its vacuum step lies 0.26 ± 0.05 V from that of the stack with no layer, for an unknown cause. So the zero of these shifts is unsure by about that much, and those from the blank were mostly more negative than the measured ones.", "threshold_shift_of_all_cells_V": {"mean": -0.892, "standard_error": 0.084, "cells": 124, "mean_from_the_stack_with_no_layer": -0.617}, "r2SCAN": {"vacuum_step_hafnia_less_silica_eV": -1.001, "slab_gap_eV": 1.999, "highest_filled_state_shares": {"Si": 0.01, "O": 0.36, "Hf": 0.02, "Mo": 0.0, "Ag": 0.6}, "lowest_empty_state_shares": {"Si": 0.0, "O": 0.4, "Hf": 0.07, "Mo": 0.42, "Ag": 0.12}, "threshold_shift_V": -0.916, "largest_force_left_eV_per_angstrom": 0.095, "dopants": {"Ag": {"effective_coordination_number": 3.32, "oxygen_bond_angstrom": 2.274, "share_of_its_oxygens_on_Si": 0.22, "share_of_its_oxygens_on_Hf": 0.61}, "Mo": {"effective_coordination_number": 3.82, "oxygen_bond_angstrom": 1.766, "share_of_its_oxygens_on_Si": 0.0, "share_of_its_oxygens_on_Hf": 0.5}}, "Si_O_Si_bridges": 47, "oxygens_on_one_Si": 2, "O_O_bonds": 0}, "structure_from_the_learned_potentials": {"cell_angstrom": [10.5, 10.5, 29.0], "elements": "Si Si O O Si O Si O O O O O Si O O O Si O O O O Si O O Si O O O O O Si O O O O O O Si O O Si O O O Si O O O O O O Si O Si O O O Si O Si Si O Si Si Si Si Si O Si O Si O O O O Hf O Hf O O Hf O O Hf Hf Hf O Hf Hf O Hf O O O O O O O O Hf Hf O O O Hf Hf O Hf O O O O O Hf O O Hf Hf O O O Hf O O O O O Hf O O O Hf Hf O O O O Hf Hf Hf O O O O O O Mo Ag Ag O O O Ag Mo Ag O Ag O Ag O O", "tags": "11101100101010010100111100111001100011101110011100100000011110100000011022212222111112112111122221212221221222112112221111211121112221221121212111111111111111111", "positions_angstrom": [[9.779, 7.557, 11.663], [10.009, 4.635, 11.311], [9.47, 7.628, 10.056], [8.092, 8.083, 7.764], [0.217, 2.878, 9.064], [0.276, 8.685, 12.22], [3.524, 4.917, 7.79], [3.116, 3.634, 6.846], [4.559, 8.494, 10.144], [4.098, 6.416, 5.298], [4.11, 3.276, 11.352], [0.769, 2.7, 5.869], [1.521, 9.731, 12.29], [2.774, 8.664, 6.268], [2.64, 6.227, 7.431], [7.679, 1.434, 9.701], [5.498, 5.743, 5.93], [0.237, 4.302, 9.876], [1.29, 6.825, 5.342], [4.812, 10.078, 5.862], [2.198, 9.449, 10.793], [4.474, 4.665, 10.554], [10.432, 6.07, 11.905], [6.68, 6.861, 10.49], [6.309, 0.128, 6.056], [5.06, 5.32, 7.437], [3.717, 2.066, 14.046], [4.333, 6.094, 11.299], [3.405, 4.629, 9.35], [6.863, 2.955, 7.5], [2.055, 2.389, 6.825], [5.195, 2.066, 9.269], [0.823, 6.466, 16.124], [10.346, 6.828, 7.683], [1.585, 2.335, 8.383], [8.13, 5.674, 8.778], [0.898, 0.77, 12.363], [7.534, 0.955, 11.252], [6.174, 1.711, 11.773], [6.619, 6.899, 5.874], [10.302, 1.783, 11.773], [10.374, 1.75, 10.158], [8.415, 7.732, 12.53], [3.594, 10.123, 8.297], [2.75, 7.057, 6.037], [8.381, 4.691, 11.153], [6.019, 4.443, 10.088], [7.356, 9.865, 11.424], [6.418, 1.572, 5.297], [9.166, 7.465, 5.442], [8.784, 1.405, 12.167], [3.431, 10.082, 6.691], [10.021, 4.987, 5.932], [7.791, 7.989, 6.157], [2.642, 0.963, 6.327], [6.151, 4.342, 5.323], [6.517, 0.387, 7.641], [5.285, 7.417, 11.12], [2.356, 9.558, 13.677], [3.563, 9.77, 9.94], [4.847, 1.905, 10.846], [9.66, 3.036, 7.852], [7.31, 5.404, 10.144], [9.029, 7.041, 8.604], [10.364, 6.546, 6.072], [6.956, 3.012, 5.866], [6.589, 1.735, 8.527], [8.534, 3.008, 5.47], [9.867, 3.431, 6.277], [0.013, 3.361, 12.256], [7.214, 8.827, 12.706], [7.341, 9.453, 5.604], [5.912, 7.369, 23.697], [8.304, 9.118, 21.69], [3.105, 0.368, 23.644], [5.494, 3.694, 18.29], [5.583, 2.119, 21.886], [9.721, 0.365, 22.175], [5.912, 0.369, 23.697], [3.055, 9.12, 21.687], [2.76, 9.582, 15.7], [6.438, 1.795, 18.797], [1.925, 4.117, 19.29], [2.741, 2.355, 19.652], [3.37, 2.305, 15.882], [7.056, 9.118, 23.274], [5.237, 4.997, 13.767], [8.368, 2.19, 19.421], [4.47, 7.369, 22.17], [2.697, 4.31, 16.03], [2.87, 8.905, 19.556], [5.404, 3.369, 16.21], [7.209, 9.616, 14.092], [5.583, 5.618, 21.885], [3.054, 2.12, 21.688], [0.663, 0.365, 23.7], [3.054, 5.622, 21.688], [4.437, 0.445, 16.111], [8.353, 3.87, 23.649], [8.481, 5.681, 19.512], [1.808, 5.616, 23.275], [5.912, 3.87, 23.699], [0.333, 9.117, 21.887], [1.238, 1.375, 19.027], [7.057, 5.618, 23.275], [1.808, 2.116, 23.275], [7.347, 4.168, 18.728], [7.057, 2.118, 23.275], [0.662, 3.867, 23.703], [3.103, 3.868, 23.643], [4.162, 7.416, 20.111], [4.536, 5.432, 18.045], [8.304, 2.12, 21.691], [0.249, 7.588, 17.94], [3.636, 9.287, 17.763], [3.104, 7.369, 23.646], [9.72, 7.366, 22.175], [4.471, 3.87, 22.171], [0.985, 9.328, 19.072], [9.452, 3.803, 20.09], [3.347, 7.491, 15.603], [3.249, 5.634, 19.519], [0.332, 5.617, 21.888], [3.986, 0.301, 19.92], [9.627, 5.918, 17.927], [9.667, 7.465, 19.994], [0.332, 2.117, 21.89], [5.058, 0.32, 18.12], [4.409, 3.812, 20.077], [3.931, 2.227, 18.006], [0.664, 7.366, 23.7], [1.809, 9.115, 23.274], [9.72, 3.866, 22.176], [1.993, 7.03, 18.786], [8.353, 7.369, 23.65], [8.353, 0.367, 23.648], [9.078, 0.359, 19.975], [8.138, 8.949, 19.524], [4.472, 0.37, 22.172], [0.347, 0.24, 17.712], [5.582, 9.119, 21.884], [9.367, 1.743, 17.661], [8.304, 5.621, 21.69], [7.174, 7.163, 19.407], [6.544, 9.604, 18.467], [6.668, 6.025, 15.944], [2.338, 6.0, 15.375], [0.251, 3.923, 17.746], [5.551, 0.664, 14.017], [1.029, 9.058, 16.53], [5.743, 8.108, 12.506], [1.81, 0.971, 16.276], [8.096, 9.239, 15.954], [6.294, 4.589, 15.043], [2.419, 3.563, 13.079], [2.062, 5.775, 13.702], [5.715, 7.438, 17.53], [7.788, 3.826, 14.435], [8.729, 2.784, 15.965], [4.01, 0.546, 10.862], [9.244, 9.103, 17.77]]}, "structure_after_r2SCAN": {"cell_angstrom": [10.5, 10.5, 29.0], "elements": "Si Si O O Si O Si O O O O O Si O O O Si O O O O Si O O Si O O O O O Si O O O O O O Si O O Si O O O Si O O O O O O Si O Si O O O Si O Si Si O Si Si Si Si Si O Si O Si O O O O Hf O Hf O O Hf O O Hf Hf Hf O Hf Hf O Hf O O O O O O O O Hf Hf O O O Hf Hf O Hf O O O O O Hf O O Hf Hf O O O Hf O O O O O Hf O O O Hf Hf O O O O Hf Hf Hf O O O O O O Mo Ag Ag O O O Ag Mo Ag O Ag O Ag O O", "tags": "11101100101010010100111100111001100011101110011100100000011110100000011022212222111112112111122221212221221222112112221111211121112221221121212111111111111111111", "positions_angstrom": [[9.728, 7.498, 11.65], [9.938, 4.571, 11.308], [9.463, 7.615, 10.046], [8.092, 8.083, 7.764], [0.21, 2.851, 9.063], [0.216, 8.638, 12.17], [3.524, 4.917, 7.79], [3.116, 3.634, 6.846], [4.493, 8.436, 10.107], [4.098, 6.416, 5.298], [4.063, 3.208, 11.297], [0.769, 2.7, 5.869], [1.477, 9.656, 12.184], [2.774, 8.664, 6.268], [2.64, 6.227, 7.431], [7.689, 1.437, 9.681], [5.498, 5.743, 5.93], [0.216, 4.258, 9.899], [1.29, 6.825, 5.342], [4.812, 10.078, 5.862], [2.115, 9.432, 10.671], [4.438, 4.614, 10.548], [10.347, 6.006, 11.908], [6.621, 6.825, 10.447], [6.309, 0.128, 6.056], [5.06, 5.32, 7.437], [3.61, 1.783, 13.806], [4.28, 6.047, 11.278], [3.376, 4.604, 9.337], [6.863, 2.955, 7.5], [2.055, 2.389, 6.825], [5.177, 2.017, 9.246], [0.686, 6.143, 15.786], [10.346, 6.828, 7.683], [1.585, 2.335, 8.383], [8.13, 5.674, 8.778], [0.862, 0.697, 12.322], [7.493, 0.886, 11.2], [6.16, 1.674, 11.72], [6.619, 6.899, 5.874], [10.246, 1.695, 11.736], [10.357, 1.696, 10.126], [8.346, 7.675, 12.476], [3.594, 10.123, 8.297], [2.75, 7.057, 6.037], [8.318, 4.635, 11.117], [5.975, 4.41, 10.049], [7.27, 9.794, 11.297], [6.418, 1.572, 5.297], [9.166, 7.465, 5.442], [8.754, 1.248, 12.13], [3.431, 10.082, 6.691], [10.021, 4.987, 5.932], [7.791, 7.989, 6.157], [2.642, 0.963, 6.327], [6.151, 4.342, 5.323], [6.517, 0.387, 7.641], [5.221, 7.364, 11.083], [2.376, 9.381, 13.492], [3.528, 9.73, 9.909], [4.816, 1.847, 10.818], [9.66, 3.036, 7.852], [7.264, 5.374, 10.109], [9.029, 7.041, 8.604], [10.364, 6.546, 6.072], [6.956, 3.012, 5.866], [6.589, 1.735, 8.527], [8.534, 3.008, 5.47], [9.867, 3.431, 6.277], [-0.108, 3.272, 12.24], [7.155, 8.779, 12.598], [7.341, 9.453, 5.604], [5.731, 7.012, 23.414], [8.124, 8.76, 21.406], [2.924, 0.011, 23.361], [5.352, 3.359, 18.012], [5.402, 1.761, 21.603], [9.54, 0.008, 21.892], [5.731, 0.012, 23.414], [2.874, 8.762, 21.404], [2.674, 9.246, 15.513], [6.289, 1.458, 18.525], [1.773, 3.766, 19.019], [2.583, 2.011, 19.37], [3.226, 1.977, 15.639], [6.875, 8.76, 22.991], [5.19, 4.656, 13.473], [8.212, 1.833, 19.147], [4.289, 7.011, 21.887], [2.548, 3.97, 15.774], [2.718, 8.547, 19.288], [5.282, 3.022, 15.933], [7.198, 9.61, 13.954], [5.402, 5.26, 21.602], [2.873, 1.762, 21.405], [0.482, 0.008, 23.417], [2.873, 5.264, 21.405], [4.317, 0.113, 15.881], [8.172, 3.512, 23.366], [8.345, 5.322, 19.212], [1.627, 5.258, 22.992], [5.731, 3.512, 23.416], [0.152, 8.76, 21.604], [1.092, 1.015, 18.763], [6.876, 5.26, 22.992], [1.627, 1.759, 22.992], [7.208, 3.824, 18.418], [6.876, 1.76, 22.992], [0.481, 3.509, 23.42], [2.922, 3.511, 23.36], [4.002, 7.055, 19.834], [4.385, 5.085, 17.747], [8.123, 1.762, 21.408], [0.119, 7.234, 17.633], [3.516, 8.93, 17.513], [2.923, 7.012, 23.363], [9.539, 7.009, 21.892], [4.29, 3.512, 21.888], [0.845, 8.96, 18.794], [9.295, 3.445, 19.802], [3.236, 7.161, 15.358], [3.105, 5.284, 19.227], [0.151, 5.259, 21.605], [3.84, -0.057, 19.656], [9.486, 5.572, 17.62], [9.512, 7.102, 19.715], [0.151, 1.759, 21.607], [4.927, -0.02, 17.876], [4.267, 3.471, 19.793], [3.787, 1.885, 17.735], [0.483, 7.009, 23.417], [1.628, 8.758, 22.991], [9.539, 3.509, 21.893], [1.845, 6.668, 18.494], [8.172, 7.011, 23.366], [8.172, 0.01, 23.364], [8.929, 0.005, 19.705], [7.992, 8.582, 19.259], [4.291, 0.012, 21.889], [0.205, -0.121, 17.448], [5.402, 8.762, 21.601], [9.213, 1.357, 17.395], [8.123, 5.263, 21.407], [7.031, 6.801, 19.112], [6.417, 9.268, 18.2], [6.578, 5.63, 15.691], [2.232, 5.672, 15.112], [0.115, 3.589, 17.437], [5.479, 0.514, 13.844], [0.899, 8.715, 16.254], [5.683, 8.06, 12.464], [1.684, 0.63, 16.03], [7.97, 9.029, 15.771], [6.211, 4.21, 14.765], [2.249, 3.192, 12.866], [2.035, 5.446, 13.43], [5.63, 7.105, 17.194], [7.709, 3.447, 14.172], [8.618, 2.408, 15.71], [3.996, 0.478, 10.851], [9.122, 8.748, 17.526]]}, "run_times": ["melt and quench of 2 cells with the learned potential PET-MAD, 64 runs (161 atoms): 1,907 to 6,423 s each on 4 vCPUs (AMD EPYC, Intel Xeon).", "r²SCAN relaxation, 124 runs (161 atoms): 119 to 1,151 s each on 16 vCPUs (AMD EPYC, Intel Xeon).", "HSE06 single point, 4 runs (161 atoms): 482 to 932 s each on 16 vCPUs (AMD EPYC, Intel Xeon)."]}